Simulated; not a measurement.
{"formula": "C3H5N9", "space_group": "P-1", "property": "relaxed structure and formation energy", "method": {"name": "r²SCAN+rVV10", "program": "dft", "known_error": "On molecular and organic crystals with hydrogen in our tests, none with a Hubbard U, it put 14 formation energies 0.1 eV per atom below their measured enthalpies, and made volumes 5% too small, on average. Its competing phases and elements may have used any of our builds. Put on one zero, their energies agreed within 0.13 meV per atom in nine of ten, but about one magnetic run in fifty ended in another state."}, "notes": ["The hull is built from a list of measured and predicted phases of these elements, in the same method. Most of those were relaxed by a learned potential and then loosely by DFT, which in a few left the potential's cell as it was.", "The formation energy leaves out zero-point energy, which matters with so much hydrogen, and in our tests those of compounds rich in N–H bonds lay 0.06 to 0.19 eV per atom below their measured enthalpies.", "The cohesive energy is relative to free atoms, and not to free molecules.", "An organic compound can lie far above the hull and still keep, since its bonds change only over high barriers.", "The groups are judged by their atoms' distances, and leave out bonds to metals.", "A label such as C1 counts that element's sites, in the structure's order.", "The formation energy is relative to graphite, H₂ molecules and N₂ molecules.", "Our list of phases has no other structure of this formula, so none was compared.", "In a crystal of molecules, the gap in r²SCAN+rVV10 was typically 35 to 45% narrower than by G₀W₀ in our tests."], "values": {"formation_energy_eV_per_atom": 0.104, "energy_above_hull_meV_per_atom": 284, "cohesive_energy_eV_per_atom": 4.48, "band_gap_eV": 3.5, "gap_is_direct": false, "least_direct_gap_eV": 3.63, "density_g_per_cm3": 1.73, "volume_Å3_per_atom": 9.43, "magnetic_order": "none", "covalent_groups_of_non_metals_per_formula_unit": {"C3H5N9": 1}, "dimensions_of_bonding": 0, "is_polar": false, "nearest_neighbours_Å": {"H–N": 1.02, "C–H": 1.09, "N–N": 1.28, "C–N": 1.32}, "neighbours": {"C1": "2 N at 1.32 and 1.34 Å (108° apart) and 1 C at 1.49 Å", "C2": "3 N (1 at 1.33, 1 at 1.34 and 1 at 1.35 Å)", "C3": "2 H at 1.09 Å (108° apart), 1 N at 1.44 Å and 1 C at 1.49 Å (N–C–C 110°)", "H1, H2 and H5": "1 N at 1.02 to 1.04 Å, facing 1 N at 1.81 to 1.91 Å (N–H···N 158 to 176°)", "H3 and H4": "1 C at 1.09 Å", "N1": "2 C at 1.35 and 1.44 Å and 1 N at 1.36 Å", "N2": "1 H at 1.04 Å, 1 N at 1.34 Å and 1 C at 1.34 Å (N–N–C 109°)", "N3, N4, N5 and N9": "2 N at 1.28 to 1.36 Å (106 to 112° apart)", "N6 and N7": "1 C at 1.32 to 1.34 Å and 1 N at 1.35 Å (C–N–N 106°)", "N8": "2 H at 1.02 Å (122° apart) and 1 C at 1.33 Å"}, "lowest_mixture_of_other_formulas": [{"formula": "C3H6N6", "space_group": "P2_1/c", "share_of_atoms": 0.735, "formation_energy_eV_per_atom": -0.23}, {"formula": "N2", "space_group": "P4_2/mnm", "share_of_atoms": 0.235, "formation_energy_eV_per_atom": -0.047, "structure_is_from": "the Materials Project"}, {"formula": "C", "share_of_atoms": 0.029}], "energy_above_that_mixture_meV_per_atom": 284}, "measured": ["Measured at 150 K: a = 4.940 Å, b = 5.906 Å, c = 12.109 Å, α = 97.54°, β = 90.28° and γ = 105.36° (Kumar et al., Journal of Materials Chemistry A, 2017; COD 7236609). The relaxed volume is 5.0% smaller. In the measured cell, the relaxed fractional coordinates put every atom but H within 0.07 Å of its measured place, and every H within 0.19 Å. A measured place of H is often rough, above all where it was found with X-rays, which hardly see H and put it too near the atom that it is bonded to.", "Measured: volume 9.92 Å³/atom (150 K, diffraction)."], "structure": {"cell": {"a": 4.883, "b": 5.846, "c": 11.755, "alpha": 99.2, "beta": 88.46, "gamma": 104.51}, "sites": [["C", "2i", 0.0083, 0.1161, 0.1599], ["C", "2i", 0.176, 0.9598, 0.3848], ["C", "2i", 0.1888, 0.0065, 0.7568], ["H", "2i", 0.2431, 0.7107, 0.9298], ["H", "2i", 0.2112, 0.3185, 0.3966], ["H", "2i", 0.2751, 0.8757, 0.6996], ["H", "2i", 0.3666, 0.1393, 0.8015], ["H", "2i", 0.4503, 0.2292, 0.483], ["N", "2i", 0.0437, 0.1293, 0.6908], ["N", "2i", 0.0525, 0.75, 0.9135], ["N", "2i", 0.0807, 0.5767, 0.3547], ["N", "2i", 0.0979, 0.3723, 0.7084], ["N", "2i", 0.1823, 0.3377, 0.0305], ["N", "2i", 0.2559, 0.7737, 0.4136], ["N", "2i", 0.2786, 0.1177, 0.1497], ["N", "2i", 0.2894, 0.1895, 0.4233], ["N", "2i", 0.3783, 0.2565, 0.0694]], "relaxed_in": "r²SCAN+rVV10", "before_relaxation": {"source": "a measured one from the Crystallography Open Database", "space_group": "P-1", "cell": {"a": 4.94, "b": 5.906, "c": 12.109, "alpha": 97.54, "beta": 90.28, "gamma": 105.36}, "sites": [["C", "2i", 0.0093, 0.1204, 0.1597], ["C", "2i", 0.1748, 0.9585, 0.3829], ["C", "2i", 0.1859, 0.002, 0.7591], ["H", "2i", 0.2148, 0.7162, 0.9214], ["H", "2i", 0.225, 0.296, 0.3972], ["H", "2i", 0.2534, 0.8837, 0.7091], ["H", "2i", 0.3509, 0.1157, 0.8], ["H", "2i", 0.423, 0.216, 0.4751], ["N", "2i", 0.0412, 0.1274, 0.6932], ["N", "2i", 0.0504, 0.7441, 0.9119], ["N", "2i", 0.0821, 0.5795, 0.3509], ["N", "2i", 0.0948, 0.3682, 0.7131], ["N", "2i", 0.1813, 0.3426, 0.0328], ["N", "2i", 0.2556, 0.7748, 0.4115], ["N", "2i", 0.2741, 0.118, 0.1507], ["N", "2i", 0.2854, 0.1848, 0.4226], ["N", "2i", 0.3748, 0.2588, 0.071]]}}, "notes_on_the_results": {"notes": ["DFT reaches this structure both by itself and after a learned potential has taken the relaxation's first steps. No distortion of lower symmetry was looked for, except any that an order of spins or orbitals brings, so the crystal may be unstable against one.", "The strongest bonds, judged by their lengths, form separate C₃H₅N₉ groups, and the shortest contact between those is H–N at 1.81 Å. Between atoms other than H it is N–N at 2.80 Å.", "The relaxed crystal is itself among the listed phases, and the Materials Project or the COD lists a sample in its space group.", "No moments survive from a start with parallel spins.", "The band gap is indirect, from the zone-boundary point k = (0.5, −0.5, 0) to the zone-boundary point k = (0, 0, 0.5). The least direct gap lies at the zone-boundary point k = (0, 0, 0.5). Here k is in the reciprocal axes of the conventional cell."]}, "run_times": {"relaxation_and_ground_state": ["The learned potential PET-MAD, first guess at the structure, which DFT may not use (34 atoms): 30 s on 4 vCPUs (AMD EPYC).", "r²SCAN+rVV10 single point, 2 runs (34 atoms, spin-polarised): 7 s (32 k-points) and 8 s (30 k-points) on 16 vCPUs (AMD EPYC).", "r²SCAN+rVV10 relaxation, 5 runs (34 atoms): from 7 s (32 k-points, 2 steps) to 18 s (30 k-points, 15 steps) on 16 vCPUs (AMD EPYC), summing to 71 s.", "r²SCAN+rVV10 single point with band energies, 2 runs (34 atoms, 32 k-points): 5 s (bands at 45 k-points) and 8 s (bands at 152 k-points) on 16 vCPUs (AMD EPYC).", "Together these used 28 vCPU-minutes."]}}